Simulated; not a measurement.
{"material": "amorphous Ge₂₆Se₆₅Te₉", "family": "selector and phase-change alloys", "design": {"base": "Se", "second": "Te", "second_percent": 9, "third": "Ge", "third_percent": 26, "fourth": null, "fourth_percent": 0}, "nominal_atomic_percent": {"Ge": 26.0, "Se": 65.0, "Te": 9.0}, "method": "One cell of this glass, which learned potentials quenched from the melt and DFT then relaxed. One cell's values scatter about the glass's. The melts were cooled under a load, which was chosen to bring six trial glasses near their measured densities. So fast a quench leaves more disorder than a real glass has, and the composition may really crystallise or unmix. VASP then calculated the cells in r²SCAN+rVV10 at one k-point, without spin. A cell counts as relaxed if no force is over 0.15 eV/Å. A learned potential proposes how the ions follow a strain or a field, and directions in which it slides are pinned. That can leave one cell's modulus a fifth too high. The moduli are Voigt's averages, an upper bound. Neighbours are counted within 0.4 Å of the sum of their covalent radii but not across four-membered rings, and their means are over the atoms. The mean bond length averages each kind of bond's median. The formation energy is from the elements' crystals and molecules, whose runs had their own cutoff and k-meshes, with no correction. The electrons' responses are plain r²SCAN's. The spectrum is of independent electrons on a finer mesh, with the empty bands raised by HSE06's shift. Tauc's line is fitted where α is 100,000 to 400,000 per cm. The index is at 1550 nm, from that spectrum alone. The index leaves out the defects' absorption, below the Tauc gap or under 0.25 eV in r²SCAN. A nearly gapless cell's index can be a fifth from the others'.", "check_against_measurements": {"summary": "Against measurements on chalcogenide films and glasses, this method's mean error, and its root-mean-square error in a change, were: density 3% low and 4% (32 cases, and 1 with no value); Young's modulus 14% low and 20% (32 cases); index 7% high and 11% (18 cases); dielectric constant κ 4% high and 24% (8 cases, and 2 with no value); Tauc gap 22% low and 29% (27 cases). Over amorphous materials of all sorts, they were 1% high and 2% for 50 bond lengths, and 1% high and 13% for 53 coordination numbers. Between like materials the Tauc gap did no better than predicting no change. There were too few cases to judge dielectric constant κ. No formation energy or thermal conductivity was compared.", "properties": {"density": {"bar": "met", "least_change_taken_as_resolved": "10%"}, "Young's modulus": {"bar": "missed, with an error in a change of 20%, against a bar of 13% and 44% for predicting no change", "least_change_taken_as_resolved": "22%"}, "refractive index": {"bar": "missed, with an error in a change of 11%, against a bar of 3.5% and 22% for predicting no change", "least_change_taken_as_resolved": "13%"}, "mean bond length": {"bar": "missed, with an error in a change of 2.7% among films, against a bar of 2% and 22% for predicting no change", "least_change_taken_as_resolved": "4%"}, "mean coordination number": {"bar": "missed, with an error in a change of 13% (15% among films), against a bar of 10% and 69% for predicting no change", "least_change_taken_as_resolved": "17%"}}, "failed": {"Tauc gap, between like materials": "an error in a change of 29%, against a bar of 9% and 24% for predicting no change"}}, "atoms_in_the_cell": {"Ge": 26, "Se": 65, "Te": 9}, "density_g_per_cm3": 4.351, "youngs_modulus_gpa": 15.037, "mean_coordination": 2.56, "mean_bond_length_angstrom": 2.408, "formation_energy_ev_per_atom": -0.143, "static_dielectric_constant": 9.8, "refractive_index": 2.613, "tauc_gap_ev": 1.556, "bulk_modulus_gpa": 11.903, "shear_modulus_gpa": 5.831, "electronic_dielectric_constant": 6.723, "hse06_gap_between_levels_at_gamma_ev": 1.2, "failures": [], "structure_from_the_learned_potential": {"cubic_cell_side_angstrom": 14.72, "positions_angstrom": {"Ge": [[9.291, 12.196, 9.049], [3.819, 12.553, 2.164], [12.875, 4.113, 9.476], [3.027, 6.545, 13.587], [8.649, 8.57, 3.977], [11.744, 6.307, 12.036], [1.494, 0.646, 2.512], [3.022, 6.551, 6.377], [2.182, 12.76, 10.453], [8.698, 12.227, 12.633], [1.033, 9.678, 7.381], [14.217, 5.774, 6.452], [1.843, 3.822, 4.309], [14.491, 5.296, 14.176], [13.516, 5.772, 3.237], [7.62, 0.717, 9.079], [7.478, 9.338, 7.149], [4.228, 0.141, 9.52], [3.587, 9.819, 14.451], [13.625, 13.668, 2.544], [11.121, 4.78, 0.46], [5.11, 3.808, 5.611], [5.992, 7.773, 12.137], [7.566, 4.633, 13.272], [11.111, 9.928, 11.636], [5.971, 2.728, 11.434]], "Se": [[14.175, 3.858, 4.874], [5.764, 9.134, 8.755], [8.599, 11.434, 6.908], [2.548, 6.063, 4.102], [7.507, 12.102, 10.568], [8.031, 7.009, 2.309], [4.18, 6.404, 11.521], [10.201, 7.763, 5.633], [0.035, 6.688, 1.421], [11.387, 11.322, 9.693], [2.742, 10.44, 10.28], [11.06, 4.244, 11.024], [8.83, 7.395, 7.497], [3.806, 0.149, 2.602], [4.073, 2.499, 10.016], [0.081, 14.72, 4.337], [12.879, 2.318, 7.905], [9.775, 14.531, 8.636], [6.559, 9.091, 5.009], [7.502, 4.46, 10.891], [3.082, 2.54, 5.85], [7.232, 0.73, 11.421], [1.916, 4.448, 13.633], [6.08, 11.895, 2.717], [2.323, 13.969, 8.385], [2.48, 11.399, 3.802], [5.462, 9.927, 13.009], [6.984, 12.878, 14.152], [11.288, 14.087, 2.167], [0.253, 13.222, 11.762], [10.998, 7.879, 10.474], [1.7, 3.006, 2.113], [0.664, 1.704, 9.638], [14.095, 6.564, 12.175], [11.234, 5.233, 2.834], [13.018, 3.489, 14.513], [1.404, 9.793, 2.542], [5.909, 14.248, 7.974], [14.641, 11.266, 6.371], [11.052, 1.561, 2.922], [13.759, 7.5, 4.892], [9.63, 10.512, 2.971], [5.162, 5.755, 6.991], [0.148, 3.766, 10.709], [4.155, 13.576, 11.501], [3.045, 12.102, 14.657], [13.051, 10.305, 12.904], [0.257, 14.407, 0.737], [9.283, 10.007, 13.134], [5.657, 4.034, 3.307], [4.445, 6.472, 0.788], [1.728, 8.554, 13.615], [7.575, 6.948, 13.695], [7.379, 8.245, 10.289], [5.622, 3.312, 13.732], [11.022, 6.91, 14.212], [7.643, 2.964, 8.25], [9.174, 3.484, 14.672], [13.519, 11.239, 2.508], [0.782, 9.283, 9.693], [7.064, 2.5, 6.012], [3.058, 8.943, 6.383], [1.399, 5.665, 7.837], [10.624, 13.662, 12.604], [12.466, 5.977, 8.006]], "Te": [[10.395, 0.833, 5.353], [13.622, 14.632, 10.141], [7.978, 4.963, 3.882], [3.844, 8.614, 2.082], [12.037, 12.32, 14.229], [11.811, 10.755, 4.364], [7.244, 14.048, 3.183], [10.934, 3.257, 6.447], [8.105, 0.104, 0.597]]}}, "structure_relaxed_by_dft": {"cubic_cell_side_angstrom": 14.609, "positions_angstrom": {"Ge": [[9.308, 12.08, 9.057], [3.821, 12.577, 2.174], [12.682, 4.073, 9.442], [2.927, 6.601, 13.493], [8.828, 8.517, 3.997], [11.592, 6.25, 11.985], [1.49, 0.783, 2.549], [3.092, 6.607, 6.414], [2.052, 12.498, 10.192], [8.698, 12.22, 12.703], [0.732, 9.378, 7.013], [14.334, 5.86, 6.747], [1.704, 3.991, 4.335], [14.298, 5.27, 14.1], [12.901, 6.074, 3.347], [7.528, 0.605, 8.865], [7.498, 9.171, 7.128], [4.146, 14.579, 9.272], [3.574, 9.834, 14.322], [13.674, 13.467, 2.65], [10.975, 4.51, 0.313], [5.022, 3.825, 5.506], [5.919, 7.731, 12.039], [7.421, 4.546, 13.005], [11.026, 9.832, 11.691], [5.836, 2.637, 11.155]], "Se": [[14.008, 4.135, 5.03], [5.714, 9.033, 8.685], [8.675, 11.238, 6.932], [2.479, 6.215, 4.149], [7.548, 12.002, 10.597], [8.119, 7.044, 2.228], [4.06, 6.437, 11.409], [10.269, 7.622, 5.697], [14.41, 6.557, 1.48], [11.402, 11.304, 9.823], [2.44, 10.146, 10.064], [10.869, 4.201, 10.992], [8.786, 7.181, 7.46], [3.816, 0.297, 2.547], [3.98, 2.349, 9.703], [0.219, 14.585, 4.411], [12.534, 2.379, 7.785], [9.712, 14.373, 8.441], [6.681, 9.005, 4.94], [7.309, 4.425, 10.623], [2.964, 2.605, 5.771], [7.092, 0.642, 11.207], [1.86, 4.493, 13.494], [6.034, 11.774, 2.658], [2.243, 13.706, 8.116], [2.56, 11.359, 3.838], [5.434, 9.916, 12.879], [6.849, 13.005, 14.023], [11.327, 13.782, 2.429], [0.207, 13.114, 11.559], [10.739, 7.827, 10.487], [1.535, 3.129, 2.141], [0.542, 1.647, 9.374], [13.941, 6.509, 12.057], [11.079, 4.519, 2.683], [12.926, 3.346, 14.176], [1.474, 9.751, 2.611], [5.867, 13.948, 7.77], [14.553, 11.445, 6.295], [11.4, 1.565, 2.56], [14.029, 7.921, 5.648], [9.99, 10.303, 3.048], [5.257, 5.748, 6.899], [0.078, 3.618, 10.614], [4.055, 13.287, 11.248], [2.976, 12.1, 14.581], [13.032, 10.152, 12.869], [0.247, 14.363, 0.794], [9.24, 9.982, 13.244], [5.44, 4.132, 3.185], [4.249, 6.421, 0.879], [1.666, 8.607, 13.576], [7.444, 6.821, 13.607], [7.347, 8.178, 10.226], [5.485, 3.206, 13.459], [10.869, 6.735, 14.19], [7.603, 2.833, 7.978], [9.062, 3.259, 14.214], [13.589, 11.022, 2.605], [0.428, 9.163, 9.406], [6.86, 2.347, 5.81], [3.09, 8.979, 6.513], [1.689, 5.519, 7.989], [10.672, 13.589, 12.771], [12.507, 6.094, 8.207]], "Te": [[10.365, 1.263, 4.945], [13.43, 14.469, 9.941], [7.925, 4.764, 3.348], [4.049, 8.673, 2.047], [12.013, 12.085, 14.315], [12.216, 10.752, 4.76], [7.403, 13.737, 3.353], [10.787, 3.609, 6.273], [7.812, 0.26, 0.765]]}}, "run_times": ["melt and quench on a learned NEP in LAMMPS, and an anneal on PET-MAD-S 1.6, 6 runs (100 atoms): 822 to 862 s each on 4 vCPUs (Intel Xeon).", "r²SCAN+rVV10 relaxation in VASP, 6 runs (100 atoms): 465 to 1,928 s each on 16 vCPUs (AMD EPYC).", "r²SCAN response to a field in VASP, 3 runs (100 atoms): 2,319 to 4,218 s each on 16 vCPUs (AMD EPYC).", "r²SCAN+rVV10 force constants in VASP, 3 runs (100 atoms): 504 to 1,099 s each on 16 vCPUs (AMD EPYC, Intel Xeon).", "r²SCAN+rVV10 elastic constants in VASP, 6 runs (100 atoms): 1,022 to 1,694 s each on 16 vCPUs (AMD EPYC, Intel Xeon).", "HSE06 levels in VASP, 4 runs (100 atoms): 189 to 341 s each on 16 vCPUs (AMD EPYC, Intel Xeon).", "r²SCAN optical spectrum in VASP, 4 runs (100 atoms): 625 to 763 s each on 16 vCPUs (AMD EPYC).", "r²SCAN response to a field in VASP, with no result: 6,565 s on 16 vCPUs (AMD EPYC)."]}